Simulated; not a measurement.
{"series": "Permittivity and gap: perovskite ATiO₃ with 1 Ti vacancy and 2 O vacancies in 8 formula units, in the lowest arrangement found, stress-free", "what_changes": "A", "about": "These values are gathered from the members' own records, and the series may have further members that aren't given here. A pair of members is compared in the methods that have both. The methods disagree on it if two put it in opposite orders, each by more than any stated margin, and it's otherwise too close to tell if one is within that margin. Signs are counted likewise. A percentage is null where the mean size is within the margin. Agreement between methods doesn't show that they're right.", "quantities": [{"quantity": "1000 over the mean static permittivity", "methods_and_checks": [{"for": ["Ba"], "about": "DFT in VASP at 0 K, in small ordered cells, from structures that the learned potential PET-MAD proposed. Each functional has its own relaxations. A ferroelectric cell's permittivity is that of one frozen domain. So a dopant or strain that makes it more polar can lower it here, and yet raise it at room temperature, by bringing the Curie point nearer. No such permittivity has a check against measurements. Of the checks against measurements that bear on such cells, r²SCAN+rVV10 passed 2 and missed 3, as the members' records say. It missed the check of changes with doping and alloying. A doped cell is one arrangement in one shape of cell, either of which can decide the sign of a change."}, {"for": ["Ca"], "about": "DFT in VASP at 0 K, in small ordered cells, from structures that the learned potential PET-MAD proposed. Each functional has its own relaxations. A ferroelectric cell's permittivity is that of one frozen domain. So a dopant or strain that makes it more polar can lower it here, and yet raise it at room temperature, by bringing the Curie point nearer. No such permittivity has a check against measurements. Of the checks against measurements that bear on such cells, r²SCAN+rVV10 passed 2 and missed 3, as the members' records say. It missed the check of changes with doping and alloying. A doped cell is one arrangement in one shape of cell, either of which can decide the sign of a change. Undoped CaTiO₃'s permittivity in r²SCAN+rVV10 is about 290 to 590 along its axes, against a measured 170 at room temperature (quoted by Železný and others)."}, {"for": ["Sr"], "about": "DFT in VASP at 0 K, in small ordered cells, from structures that the learned potential PET-MAD proposed. Each functional has its own relaxations. A ferroelectric cell's permittivity is that of one frozen domain. So a dopant or strain that makes it more polar can lower it here, and yet raise it at room temperature, by bringing the Curie point nearer. No such permittivity has a check against measurements. Of the checks against measurements that bear on such cells, r²SCAN+rVV10 passed 2 and missed 3, as the members' records say. It missed the check of changes with doping and alloying. A doped cell is one arrangement in one shape of cell, either of which can decide the sign of a change. Undoped SrTiO₃ is slightly ferroelectric here in r²SCAN+rVV10 and PBEsol, but not in the LDA, so a change that undoes this can raise its permittivity. The real crystal isn't polar even when cold, because of its ions' quantum motion, which is left out here."}], "members": [{"member": "Ba", "note": "By formal charges, its ions' shifts give a polarisation in µC/cm² of 14.1 in r²SCAN+rVV10, 14 in PBEsol and 10.4 in the LDA. Its own record lists a doubt.", "r²SCAN+rVV10": 16.7, "PBEsol": 13.9, "LDA": 10.7}, {"member": "Ca", "note": "By formal charges, its ions' shifts give a polarisation in µC/cm² of 12.4 in r²SCAN+rVV10, 12.2 in PBEsol and 11.7 in the LDA. Its own record lists a doubt.", "r²SCAN+rVV10": 12.8, "PBEsol": 12.3, "LDA": 17.1}, {"member": "Sr", "note": "By formal charges, its ions' shifts give a polarisation in µC/cm² of 12.5 in r²SCAN+rVV10, 13.4 in PBEsol and 12.3 in the LDA. Its own record lists a doubt.", "r²SCAN+rVV10": 12.0, "PBEsol": 9.6, "LDA": 10.4}], "agreement": {"margin": 0.4, "all methods": {"on_each_member's_sign": {"agree": 3, "disagree": 0}, "on_each_pair's_order": {"agree": 1, "disagree": 1, "too_close_to_tell": 1}}, "PBEsol against r²SCAN+rVV10": {"on_each_member's_sign": {"agree": 3, "disagree": 0}, "on_each_pair's_order": {"agree": 3, "disagree": 0}, "mean_difference": -1.9, "mean_absolute_difference_as_percent_of_the_mean_size": 13.7, "mean_absolute_difference_in_changes_between_members_as_percent_of_their_mean_size": 48.9}, "LDA against r²SCAN+rVV10": {"on_each_member's_sign": {"agree": 3, "disagree": 0}, "on_each_pair's_order": {"agree": 1, "disagree": 1, "too_close_to_tell": 1}, "mean_difference": -1.1, "mean_absolute_difference_as_percent_of_the_mean_size": 28.7, "mean_absolute_difference_in_changes_between_members_as_percent_of_their_mean_size": 219.1}}}, {"quantity": "the permittivity between fields of ±1 MV/cm along the most polarisable axis", "methods_and_checks": ["DFT in VASP at 0 K, in small ordered cells, from structures that the learned potential PET-MAD proposed. Each functional has its own relaxations. Of the checks against measurements that bear on such cells, r²SCAN+rVV10 passed none and missed 1, as the members' records say. A doped cell is one arrangement in one shape of cell, either of which can decide the sign of a change."], "members": [{"member": "Ba", "note": "The field switches it in every functional. Its own record lists a doubt.", "r²SCAN+rVV10": 148.0, "PBEsol": 146.0, "LDA": 117.0}, {"member": "Ca", "note": "Its own record lists a doubt.", "r²SCAN+rVV10": 75.9, "PBEsol": 75.6, "LDA": 56.7}, {"member": "Sr", "note": "Its own record lists a doubt.", "r²SCAN+rVV10": 88.1, "PBEsol": 108.0, "LDA": 85.1}], "agreement": {"margin": 3.5, "all methods": {"on_each_member's_sign": {"agree": 3, "disagree": 0}, "on_each_pair's_order": {"agree": 3, "disagree": 0}}, "PBEsol against r²SCAN+rVV10": {"on_each_member's_sign": {"agree": 3, "disagree": 0}, "on_each_pair's_order": {"agree": 3, "disagree": 0}, "mean_difference": 5.87, "mean_absolute_difference_as_percent_of_the_mean_size": 7.1, "mean_absolute_difference_in_changes_between_members_as_percent_of_their_mean_size": 30.4}, "LDA against r²SCAN+rVV10": {"on_each_member's_sign": {"agree": 3, "disagree": 0}, "on_each_pair's_order": {"agree": 3, "disagree": 0}, "mean_difference": -17.7, "mean_absolute_difference_as_percent_of_the_mean_size": 17.1, "mean_absolute_difference_in_changes_between_members_as_percent_of_their_mean_size": 38.8}}}, {"quantity": "the gap, in eV", "methods_and_checks": ["DFT in VASP at 0 K, in small ordered cells, from structures that the learned potential PET-MAD proposed. Each functional has its own relaxations, but for the hybrids and any G₀W₀, which are on the r²SCAN+rVV10 structures. Of the checks against measurements that bear on such cells, HSE06 passed 1 and missed none, as the members' records say. A doped cell is one arrangement in one shape of cell, either of which can decide the sign of a change."], "members": [{"member": "Ba", "note": "Its own record lists a doubt.", "r²SCAN+rVV10": 2.41, "PBEsol": 1.95, "LDA": 1.79, "HSE06": 3.56, "dielectric-dependent hybrid": 3.72}, {"member": "Ca", "note": "Its own record lists a doubt.", "r²SCAN+rVV10": 2.54, "PBEsol": 2.18, "LDA": 2.15, "HSE06": 3.69, "dielectric-dependent hybrid": 3.87}, {"member": "Sr", "note": "Its own record lists a doubt.", "r²SCAN+rVV10": 2.14, "PBEsol": 1.8, "LDA": 1.69, "HSE06": 3.28, "dielectric-dependent hybrid": 3.45}], "agreement": {"margin": 0.02, "all methods": {"on_each_member's_sign": {"agree": 3, "disagree": 0}, "on_each_pair's_order": {"agree": 3, "disagree": 0}}, "PBEsol against r²SCAN+rVV10": {"on_each_member's_sign": {"agree": 3, "disagree": 0}, "on_each_pair's_order": {"agree": 3, "disagree": 0}, "mean_difference": -0.387, "mean_absolute_difference_as_percent_of_the_mean_size": 16.4, "mean_absolute_difference_in_changes_between_members_as_percent_of_their_mean_size": 30.0}, "LDA against r²SCAN+rVV10": {"on_each_member's_sign": {"agree": 3, "disagree": 0}, "on_each_pair's_order": {"agree": 3, "disagree": 0}, "mean_difference": -0.487, "mean_absolute_difference_as_percent_of_the_mean_size": 20.6, "mean_absolute_difference_in_changes_between_members_as_percent_of_their_mean_size": 57.5}, "HSE06 against r²SCAN+rVV10": {"on_each_member's_sign": {"agree": 3, "disagree": 0}, "on_each_pair's_order": {"agree": 3, "disagree": 0}, "mean_difference": 1.15, "mean_absolute_difference_as_percent_of_the_mean_size": 48.5, "mean_absolute_difference_in_changes_between_members_as_percent_of_their_mean_size": 2.5}, "dielectric-dependent hybrid against r²SCAN+rVV10": {"on_each_member's_sign": {"agree": 3, "disagree": 0}, "on_each_pair's_order": {"agree": 3, "disagree": 0}, "mean_difference": 1.32, "mean_absolute_difference_as_percent_of_the_mean_size": 55.7, "mean_absolute_difference_in_changes_between_members_as_percent_of_their_mean_size": 5.0}}}]}